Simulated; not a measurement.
{"formula": "Cs2PtBr6", "space_group": "Fm-3m", "property": "large polarons", "method": {"name": "r²SCAN+rVV10, by Fröhlich's model and Feynman's solution of it, from the band masses, the Born charges and the vibrations at Γ, with the response to a field in r²SCAN", "program": "dft", "known_error": "In our tests on six simple semiconductors and halides, the electrons' coupling lay within 20% of the value that follows from measurements in five (listed by Devreese, arXiv:cond-mat/0004497) and was half of it in CuCl (whose measured phonon we took from memory), and holes, edges of d or f bands and compounds of Pb, Bi or Po weren't tested."}, "notes": ["Spin–orbit coupling is left out. Where an edge is made of the levels of Pt or Br, other than s levels, it can change that carrier's mass severalfold, and the other values change with the mass.", "Masses are in electron masses, at the polar phonons' energy from each band edge, and α is the Fröhlich coupling. The model leaves out short-range forces, which can trap a carrier whatever its α.", "The remaining notes are on the crystal's structure and ground state.", "In our tests on compounds of Rh, Ir, Pd, Pt or Au with oxygen or a halogen, the gap in r²SCAN+rVV10 was typically 30 to 50% narrower than HSE06's, which may itself be too wide."], "caution": "Some of these results are doubtful; see the notes after them.", "structure": {"cell": {"a": 10.586}, "sites": [["Cs", "8c", 0.25, 0.25, 0.25], ["Pt", "4a", 0, 0, 0], ["Br", "24e", 0.2353, 0, 0]], "relaxed_in": "r²SCAN+rVV10", "starting_structure": "a calculated one from the Materials Project"}, "values": {"electron_frohlich_coupling": 2.18, "electron_polaron_binding_meV": 24, "electron_polaron_mass_m_e": 0.81, "hole_frohlich_coupling": 3.89, "hole_polaron_binding_meV": 44, "hole_polaron_mass_m_e": 4.2, "mean_longitudinal_polar_phonon_meV": 11}, "ground_state": {"method": "r²SCAN+rVV10", "program": "dft", "energy_above_hull_meV_per_atom": 0, "magnetic_order": "none"}, "notes_on_the_results": {"notes": ["ε∞ is 3.84 and ε₀ is 5.61, and 1/ε∞ − 1/ε₀, as a mean over directions, is 0.0825. The longitudinal polar modes that screen most lie between 9 and 29 meV. One mean stands for them only roughly.", "Electrons, at X: the conductivity mass is 0.53, and α uses ⟨√m⟩² = 0.53. Summed over the polar modes, α is 2.18, and with a mean phonon of 11 meV the length √(ħ/2mω) is 25.9 Å. The polaron is bound by 24.1 meV, and its mass is 0.81.", "Holes, at Γ: the conductivity mass is 1.6, and α uses ⟨√m⟩² = 1.7, over 3 bands. Summed over the polar modes, α is 3.89, and with a mean phonon of 11 meV the length √(ħ/2mω) is 14.5 Å. The polaron is bound by 44.3 meV, and its mass is 4.2. The bands' mixing, which is left out, would make the polaron heavier. By direction and band, the masses run from about 0.82 to 14 or more, so one mass stands for them only roughly. At 0.59 Å⁻¹ from this edge the band is still within 0.03 eV of it, where even the heaviest fitted mass would put it 0.10 eV away. So the band is flatter along that way than the model takes it to be, or has another valley there, and these carriers' values are rough.", "With so narrow a calculated gap, ε∞ and a light band's mass can be far off, and the polarons' values with them."]}, "run_times": {"this_property": ["r²SCAN+rVV10 finite-difference Γ-point phonons with their ground state (9 atoms, 5×5×5 k-mesh): 22 s on 16 vCPUs (AMD EPYC).", "r²SCAN DFPT permittivity and Born charges with their ground state (9 atoms, 5×5×5 k-mesh, further k-points of its own for the field's response): 10 s on 16 vCPUs (AMD EPYC).", "r²SCAN+rVV10 single point with band energies, 2 runs (9 atoms, 3×3×3 k-mesh): 12 s (bands at 49 k-points) and 14 s (bands at 56 k-points) on 4 vCPUs (AMD EPYC).", "Together these used 10 vCPU-minutes."]}}